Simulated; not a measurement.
{"formula": "Rb2La2PaSe6", "space_group": "C2/m", "property": "Bader charges", "method": {"name": "r²SCAN+rVV10, with Bader's analysis of the density", "program": "our DFT code", "known_error": "In our tests on over 100 crystals, our DFT code's and VASP's mean charges of an element differed by 0.01 e in the median, and by about 0.3 e at most, in perchlorates, where our DFT code's match a calculation with all the electrons."}, "notes": ["A Bader charge is not an oxidation state: in a salt it's usually smaller, and in an alloy it also counts how the atoms share the space.", "Our own script averages the atoms' charges, and gives any maximum of the density on a bond between two like atoms of a non-metal or metalloid to those atoms.", "The values leave out spin–orbit coupling.", "The remaining notes are on the crystal's structure and ground state.", "Few compounds of Pa have been made, so a missing competing phase is likelier than usual.", "A partly filled 5f shell has several states in r²SCAN, and a calculation can end in one that is up to 0.1 eV per atom above the lowest, with another gap and another ranking of the magnetic orders.", "r²SCAN puts the filled 5f levels of protactinium too high and the empty ones too low, so the real gap may be much wider than r²SCAN's.", "With spin–orbit coupling a gap in r²SCAN+rVV10 is usually too narrow, so it needn't be nearer the real one than the gap without.", "r²SCAN+rVV10 can choose the wrong magnetic order, or give one to a crystal that really has none."], "caution": "The crystal's structure or ground state is in some doubt; see the notes after the results.", "structure": {"cell": {"a": 7.568, "b": 13.003, "c": 8.374, "beta": 107.76}, "sites": [["Rb", "4g", 0, 0.1703, 0], ["La", "4h", 0, 0.3342, 0.5], ["Pa", "2c", 0, 0, 0.5], ["Se", "4i", 0.2496, 0, 0.3016], ["Se", "8j", 0.2265, 0.1604, 0.6982]], "relaxed_in": "r²SCAN+rVV10", "starting_structure": "a calculated one from the Alexandria database"}, "values": {"mean_charges_e": {"Rb": 0.81, "La": 1.85, "Pa": 2.12, "Se": -1.24}, "mean_basin_volumes_Å3": {"Rb": 29.9, "La": 22.4, "Pa": 21.6, "Se": 41.1}}, "ground_state": {"method": "r²SCAN+rVV10", "program": "our DFT code", "energy_above_hull_meV_per_atom": 33, "magnetic_order": "ferromagnetic", "kind_of_order_is_decided_in_this_method": false}, "notes_on_the_results": {"notes": ["The basins leave out 5% of the cell, where the density is under 0.001 electrons per bohr³.", "The remaining notes are on the crystal's structure and ground state.", "The ground state's moments on protactinium are the spins alone, without the orbital moments that spin–orbit coupling brings. The real moments on protactinium, and their order, may be quite different, or they may vanish.", "The magnetic order is undecided, since the lowest states are too close to rank with confidence. The spins lie 7.5 Å or more apart and hardly couple, so they would be paramagnetic at all but the lowest temperatures."]}, "run_times": {"this_property": ["Our DFT code, r²SCAN+rVV10 single point with Bader charges (11 atoms, 100 k-points, spin-polarised): 28 s on 16 vCPUs (AMD EPYC)."]}}